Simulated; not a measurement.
{"formula": "Y2Fe6Co6P7", "space_group": "P-6", "property": "relaxed structure and formation energy", "method": {"name": "r²SCAN", "program": "dft", "known_error": "On magnetic metals in our tests, it missed measured formation enthalpies by 0.08 eV per atom and volumes by 2% on average. Its competing phases and elements may have used any of our builds. Put on one zero, their energies agreed within 0.13 meV per atom in nine of ten, but about one magnetic run in fifty ended in another state."}, "notes": ["A learned potential took the relaxation's first steps, and DFT finished it. No distortion of lower symmetry was looked for, except any that an order of spins or orbitals brings, so the crystal may be unstable against one.", "The hull is built from a list of measured and predicted phases of these elements, in the same method. Most of those were relaxed by a learned potential and then loosely by DFT, which in a few left the potential's cell as it was.", "In our tests the cohesive energies of 22 transition metals missed by 0.4 eV per atom on average, and a compound carries its elements' errors in proportion.", "The states at the Fermi level are averaged over about 0.1 eV.", "A label such as Y1 counts that element's sites, in the structure's order.", "Our list of phases has no other structure of this formula, so none was compared.", "r²SCAN puts the magnetic metals Cr, Fe and Co too low in energy beside many of their compounds, so one that has been made can seem unstable, most of all where that element is among its competing phases. In our tests, the formation energies of CoSb, Co₂P, Zr₂Co, HfCo₂, FeGe, FeSi and Cr₃Si lay about 0.1 to 0.2 eV per atom above measured ones, but those of Pt's alloys with Cr or Fe (CrPt₃, FePt, FePt₃ and Fe₃Pt) lay about as far below.", "r²SCAN can give a metal moments that are too large, or that the real one lacks, and can choose the wrong order."], "structure": {"cell": {"a": 8.976, "c": 3.61}, "sites": [["Y", "1a", 0, 0, 0], ["Y", "1d", "1/3", "2/3", 0.5], ["Fe", "3j", 0.1002, 0.3823, 0], ["Fe", "3j", 0.4496, 0.2412, 0], ["Co", "3k", 0.0377, 0.7643, 0.5], ["Co", "3k", 0.5102, 0.0599, 0.5], ["P", "1f", "2/3", "1/3", 0.5], ["P", "3j", 0.0692, 0.6223, 0], ["P", "3k", 0.2569, 0.0366, 0.5]], "relaxed_in": "r²SCAN", "before_relaxation": {"source": "a guess, made by putting other elements into another crystal's structure, and relaxing or resizing it with learned potentials", "space_group": "P-6", "cell": {"a": 8.983, "c": 3.609}, "sites": [["Y", "1a", 0, 0, 0], ["Y", "1d", "1/3", "2/3", 0.5], ["Fe", "3j", 0.1014, 0.3831, 0], ["Fe", "3j", 0.4488, 0.2406, 0], ["Co", "3k", 0.0361, 0.7633, 0.5], ["Co", "3k", 0.5105, 0.0599, 0.5], ["P", "1f", "2/3", "1/3", 0.5], ["P", "3j", 0.0694, 0.6228, 0], ["P", "3k", 0.256, 0.0332, 0.5]]}}, "values": {"formation_energy_eV_per_atom": -0.664, "energy_above_hull_meV_per_atom": 22, "cohesive_energy_eV_per_atom": 4.87, "band_gap_eV": 0.0, "states_at_fermi_level_per_eV_per_atom": 0.39, "unenhanced_sommerfeld_coefficient_mJ_per_K2_per_mol_of_atoms": 0.92, "density_g_per_cm3": 7.14, "volume_Å3_per_atom": 11.99, "magnetic_order": "ferrimagnetic", "kind_of_order_is_decided_in_this_method": true, "net_moment_μB_per_formula_unit": 3.76, "dimensions_of_bonding": 3, "is_polar": false, "nearest_neighbours_Å": {"Co–P": 2.13, "Fe–P": 2.24, "Y–P": 2.82}, "neighbours": {"Y1": "6 P at 2.82 Å, 6 Co at 2.93 Å, 3 Fe at 3.08 Å and 2 Y at 3.61 Å [YP₆ trigonal prism; 3 more P at 3.74 Å]", "Y2": "6 P at 2.84 Å, 6 Fe at 2.97 Å, 6 Co (3 at 3.06 and 3 at 3.18 Å) and 2 Y at 3.61 Å [YP₆ trigonal prism; 3 more P at 3.71 Å]", "Fe1": "4 P (3 at 2.26 and 1 at 2.31 Å), 4 Co (2 at 2.56 and 2 at 2.62 Å), 1 Fe at 2.65 Å and 3 Y (2 at 2.97 and 1 at 3.08 Å) [FeP₄ tetrahedron, angles 106 to 113°]", "Fe2": "5 P (1 at 2.24, 2 at 2.48 and 2 at 2.54 Å), 6 Co (2 at 2.65, 2 at 2.66 and 2 at 2.75 Å) and 3 Fe (1 at 2.65 and 2 at 2.93 Å)", "Co1": "4 P (1 at 2.23, 1 at 2.24 and 2 at 2.31 Å), 1 Co at 2.50 Å, 4 Fe (2 at 2.62 and 2 at 2.75 Å) and 3 Y (2 at 2.93 and 1 at 3.18 Å) [CoP₄ tetrahedron, angles 103 to 114°]", "Co2": "4 P (1 at 2.13, 1 at 2.18 and 2 at 2.28 Å), 1 Co at 2.50 Å, 6 Fe (2 at 2.56, 2 at 2.65 and 2 at 2.66 Å) and 1 Y at 3.06 Å [CoP₄ tetrahedron, angles 100 to 114°]", "P1": "3 Co at 2.13 Å and 6 Fe at 2.48 Å [PCo₃Fe₆ tricapped trigonal prism]", "P2": "3 Fe (1 at 2.24, 1 at 2.26 and 1 at 2.31 Å), 4 Co (2 at 2.28 and 2 at 2.31 Å) and 2 Y at 2.84 Å", "P3": "3 Co (1 at 2.18, 1 at 2.23 and 1 at 2.24 Å), 4 Fe (2 at 2.26 and 2 at 2.54 Å) and 2 Y at 2.82 Å"}, "lowest_mixture_of_other_formulas": [{"formula": "FeCoP", "space_group": "Pnma", "share_of_atoms": 0.714, "formation_energy_eV_per_atom": -0.432, "structure_is_from": "the Materials Project"}, {"formula": "YP", "space_group": "Fm-3m", "share_of_atoms": 0.191, "formation_energy_eV_per_atom": -1.872, "structure_is_from": "the Materials Project"}, {"formula": "FeCo", "space_group": "Pm-3m", "share_of_atoms": 0.095, "formation_energy_eV_per_atom": -0.219, "structure_is_from": "the Materials Project"}], "energy_above_that_mixture_meV_per_atom": 22}, "notes_on_the_results": {"notes": ["Through its 6 P, Y1 shares faces with 2 Y, edges with 6 Fe and 6 Co, and corners with 12 Fe and 6 Co. Through its 6 P, Y2 shares faces with 2 Y, edges with 6 Fe and 6 Co, and corners with 6 Fe and 12 Co. Through its 4 P, Fe1 shares edges with 3 Y, 1 Fe and 4 Co, and corners with 2 Y, 8 Fe (Fe–P–Fe 106 to 138°) and 6 Co. Through its 5 P, Fe2 shares edges with 1 Y, 5 Fe and 6 Co, and corners with 4 Y, 8 Fe (Fe–P–Fe 112 to 140°) and 4 Co. Through its 4 P, Co1 shares edges with 3 Y, 4 Fe and 1 Co, and corners with 2 Y, 6 Fe and 8 Co (Co–P–Co 103 to 146°). Through its 4 P, Co2 shares edges with 1 Y, 6 Fe and 1 Co, and corners with 4 Y, 4 Fe and 8 Co (Co–P–Co 105 to 146°).", "The formation energy is relative to hcp Y (ferromagnetic in r²SCAN, unlike the real metal; the moments lower that metal by about 40 meV per Y atom), ferromagnetic bcc Fe, ferromagnetic fcc Co (lower in r²SCAN than its usual form) and black P (measured enthalpies usually start from red P or else from white P, which lies higher).", "The relaxed crystal is itself among the listed phases, one built by analogy with a form of Er₂Fe₆Co₆P₇."]}, "run_times": {"relaxation_and_ground_state": ["The learned potential PET-OMat, first guess at the structure, which DFT may not use (21 atoms): 13 s on 4 vCPUs (AMD EPYC).", "r²SCAN single point, 2 runs (spin-polarised): 2.9 min (21 atoms, 63 k-points) and 3.9 min (42 atoms, 80 k-points, light settings) on 16 vCPUs (AMD EPYC).", "r²SCAN single point (42 atoms, 80 k-points, spin-polarised, light settings): 31 min on 32 vCPUs (AMD EPYC).", "r²SCAN relaxation, 5 runs (spin-polarised): from 51 s (21 atoms, 275 k-points, 6 steps) to 2.6 min (42 atoms, 5×5×5 k-mesh, 7 steps) on 16 vCPUs (AMD EPYC), summing to 8.3 min.", "r²SCAN single point (21 atoms, 160 k-points, light settings): 24 s on 4 vCPUs (AMD EPYC).", "r²SCAN single point, 23 runs (spin-polarised): from 12 s to 4.3 min (both of those: 21 atoms, 160 k-points, light settings) on 16 vCPUs (AMD EPYC), summing to 31 min.", "r²SCAN single point, with its SCF unconverged (42 atoms, 80 k-points, spin-polarised, light settings): 8.5 min on 16 vCPUs (AMD EPYC).", "r²SCAN single point with band energies (21 atoms, 504 k-points, bands at 132 k-points, spin-polarised): 80 s on 16 vCPUs (AMD EPYC).", "Together these used 31 vCPU-hours."]}}